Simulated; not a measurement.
{"property": "capture of carriers at a defect's level", "host": "anatase TiO₂", "formula": "TiO2", "space_group": "I4_1/amd", "defect": "N on a site of O", "symbol": "N_O", "level": "(+3/+2)", "method": "Every value is calculated by DFT, and not measured, in our plane-wave PAW DFT code. Each is under its method's name: the screened hybrid HSE06; DD-r²SCAN, which is r²SCAN with a share of 1/ε∞ = 0.166 of unscreened exact exchange; the middle-range hybrid HISS; or plain r²SCAN, whose gap is too narrow. The cell has 162 sites, on r²SCAN's lattice, with one mean-value k-point and smooth cutoffs centred on 510 eV (HSE06 and HISS) and 540 eV (DD-r²SCAN and r²SCAN). Each charge's start came from a search of many sites, shapes and spins in r²SCAN and HSE06, on an earlier build. HSE06 relaxed those starts. To find two states that a downhill path joins, one charge's structure is then given the other charge and relaxed. Each method relaxed both states at those spins, and followed each along the line through the minima, with closed shells kept unpolarised. Lower electronic states were searched for at both minima's structures, and not at the other points. The points take a looser SCF tolerance than the default, which moved a test's energy by under 0.2 meV. Where the carrier leaves its orbital on the defect, the difference of the two curves is extended as a straight line. Levels have Kumagai and Oba's correction (Phys. Rev. B 89, 195205), and count from that method's own band edges. The ions beyond the cell are added, as a second vibration that a point charge displaces, to the relaxation energies, Huang–Rhys factors, light, barriers and cross-sections. Cross-sections follow Alkauskas, Yan and Van de Walle (Phys. Rev. B 90, 075202), on each method's anharmonic curves. All take HSE06's electron–phonon coupling with the bands within 26 meV of the edge, uncorrected for the cell's charge, and a point charge's Sommerfeld factor at HSE06's harmonic mean mass. That analysis is by our own code. There is no spin–orbit coupling, dispersion term, vibrational entropy or narrowing of the gap by vibrations.", "lab_check": {"result": "This kind missed most of the marks that were set before it was compared with measurements. Only its levels passed. The figures are HSE06's, mostly for Si, Ge and GaN, and no gate oxide or silicon nitride was checked.", "levels": "Passed in HSE06 and DD-r²SCAN, and missed in the other two. 55 of 57 were found, and missed by 0.13 eV on average (10% of the gap), and by up to 0.67. DD-r²SCAN's missed by 0.13, HISS's by 0.18 and r²SCAN's by 0.28. Differences within a host missed by 0.14 eV, which is 90% of their mean size, though those over 0.2 eV had the right sign in 93% of pairs. The only three in oxides (Ga₂O₃ and ZnO) were all about 0.4 eV too shallow (34 to 71% of their depth). HSE06's gaps of GaN and AlN are 8% too narrow, and the other hybrids' 5 to 16% too wide. Oxides' gaps may be further off.", "relaxation_energies": "Missed. 20 were too large by 0.17 eV on average (53% of the measured mean), as an offset and not a factor, and the other hybrids' were larger still. In GaN about 0.07 eV of that comes from how the measured ones are defined. Changes within a host were good to 28%, and those over 0.1 eV had the right sign in 96% of pairs. Ten phonon energies were 37% too low, largely as they leave out the ions beyond the cell.", "light": "Missed. All 16 energies were too low, by 0.45 eV on average (17%; DD-r²SCAN's missed by 12% and HISS's by 11%) and by up to 1.3 in ZnO, though changes over 0.2 eV within a host all had the right sign. Ten widths in GaN were within 11% on average, but their order was unreliable.", "cross_sections": "Missed badly. 30 of 44 got a value. The 16 that release under three times their relaxation energy were off by a median factor of 10, and by up to 10⁵. The other 14 were off by a median factor of about 6,000, and by up to 10¹⁰ or more, nearly all too low, as were all 7 at attractive centres.", "barriers": "Missed. The cross-sections' own had a value for only 11, which missed by 0.02 eV on average, or as much as their size. Of the 16 classical barriers on the curves, 8 were under 0.1 eV, and the rest were 0.12 to 2.3 eV. So a high barrier or a small cross-section here doesn't show that the real capture is slow."}, "known_error": "A random sample, of 69 levels of 25 defects, was repeated in HSE06 in a cell about twice as large, at one k-point. In gaps over 2 eV the levels moved by 0.3% of the gap on average, the relaxation energies by 1.5% of their mean and the barriers by 5% of theirs. In narrower gaps those were 1.3%, 7% and 27%, the last mostly in a few cases. Cross-sections typically moved under twofold, but at worst by over 10⁵ (in Ge). By the later, fuller set of those repeats, about one in nine distances between the minima, and one in seven Huang–Rhys factors, moved by 10% or more. Searching 26 crossings in all coordinates changed their barriers by about 20% of their mean, and lowered 5 by over 0.1 eV. In a small cell, VASP's HSE06 repeated 172 sums of the two relaxation energies to 0.3% of their mean in the wider gaps, and to 0.5% in the narrower. In one more it ended in another electronic state, and was 55% higher. A barrier that rests on an extended curve is rough. Searching 61 defects again, with three times the random moves, found a lower state at 7 of their 183 stable charges (4%).", "definitions": "Q is the mass-weighted distance along the straight line from the higher charge's minimum (x = 0) to the lower's (x = 1). A charge's relaxation energy is its energy at the other's structure above its own minimum. Its phonon energy is from the cell's curvature along Q about that minimum, and its Huang–Rhys factor counts the phonons in its relaxation. A barrier on the curves is the least classical energy at which the two states meet, with the carrier at its band's edge. Tunnelling or a crossing off the line can make a real activation energy far lower, and a repulsive centre's field adds to it. Marcus's is (released − λ)²/4λ, for the mean relaxation energy λ, where the two are within twofold. A capture is inverted if it releases more than the final charge's relaxation energy. Light's energies are vertical ones, between the level and that band's edge. They're given where they lie in the gap and both charges keep the carrier on the defect, and don't show that it glows. A width is at half height, for a Gaussian. It takes one vibration along the line for all those in the cell, and so is narrower than they would give wherever soft and stiff ones both take part. A cross-section is for direct capture by many phonons alone, into one final structure, and is the coefficient over √(3kT/m), with the density-of-states mass. It leaves out capture through excited or hydrogen-like states, other vibrations, Auger capture and light, so a real one can be far larger. The carrier is taken to be in its band, though many oxides trap holes by themselves. A host's atom between the sites, with an empty site beside it, has sometimes just swung aside by about 1 Å, with its bonds whole. A small v is a vacancy.", "notes_with_values_in_HSE06_unless_they_name_another_method": ["In this host HSE06 traps a hole with no defect, about 0.51 eV from its band's edge. So a defect binds one only by as much as its level is deeper than that.", "Some of these results are doubtful; see the notes after them."], "band_gap_eV": {"HSE06": 3.68, "DD-r²SCAN": 3.97, "HISS": 4.47, "r²SCAN": 2.52}, "level_above_valence_band_eV": {"HSE06": 1.3, "DD-r²SCAN": 1.46, "HISS": 1.86, "r²SCAN": 0.56}, "distance_between_the_minima_u½Å": {"HSE06": 4.93, "DD-r²SCAN": 4.56, "HISS": 4.8, "r²SCAN": 4.45}, "longest_move_of_an_atom_Å": {"HSE06": 0.81, "DD-r²SCAN": 0.73, "HISS": 0.79, "r²SCAN": 0.7}, "part_of_each_relaxation_energy_from_ions_beyond_the_cell_eV": 0.24, "states": [{"charge": 3, "net_spin_μB": 2, "structure_in_HSE06": "One O lies between the sites, with 1 N at 1.26 Å, 2 Ti at 2.07 Å and 2 O at 2.68 Å. One N lies on a 3-fold site of O, with 1 O at 1.26 Å and 3 Ti at 2.20 to 2.65 Å. A 3-fold site of O is empty, 1.40 Å from the O and 2.65 Å from the N. Those two atoms are 1.26 Å apart.", "relaxation_is_a_rough_one_from_an_extended_curve_in": "r²SCAN", "relaxation_energy_eV": {"HSE06": 1.53, "DD-r²SCAN": 1.53, "HISS": 1.86, "r²SCAN": 1.23}, "phonon_energy_meV": {"HSE06": 25, "DD-r²SCAN": 26, "HISS": 27, "r²SCAN": 24}, "Huang_Rhys_factor": {"HSE06": 53.0, "DD-r²SCAN": 52.0, "HISS": 61.0, "r²SCAN": 44.0}}, {"charge": 2, "net_spin_μB": 1, "structure_in_HSE06": "One N lies 0.53 Å from a 3-fold site of O, with 1 O at 1.36 Å and 3 Ti at 1.97 to 2.68 Å. Of the host's other atoms, these have drawn apart: Ti–O from 1.93 to 2.78 Å.", "relaxation_energy_eV": {"HSE06": 1.65, "DD-r²SCAN": 1.65, "HISS": 1.81, "r²SCAN": 1.43}, "phonon_energy_meV": {"HSE06": 28, "DD-r²SCAN": 29, "HISS": 30, "r²SCAN": 28}, "Huang_Rhys_factor": {"HSE06": 52.0, "DD-r²SCAN": 50.0, "HISS": 54.0, "r²SCAN": 45.0}}], "electron_capture": {"reaction": "N_O(+3) + e⁻ → N_O(+2)", "centre": "attractive", "energy_released_eV": {"HSE06": 2.37, "DD-r²SCAN": 2.51, "HISS": 2.61, "r²SCAN": 1.97}, "Marcus's_barrier_eV": {"HSE06": 0.1, "DD-r²SCAN": 0.13, "HISS": 0.08, "r²SCAN": 0.08}, "emitted_light_eV": {"HSE06": 0.73, "DD-r²SCAN": 0.86, "HISS": 0.8, "r²SCAN": 0.53}, "its_width_at_0_K_eV": {"HSE06": 0.47, "DD-r²SCAN": 0.49, "HISS": 0.49}, "doubts_on_the_cross_section": "The coupling along the line is very weak, as it is where symmetry forbids it, so other vibrations, or a band just past the edge, may carry the capture. With the coupling at N_O(+3) instead, HSE06 gives 6.5e-19 cm². An attractive centre often captures much faster through its hydrogen-like states.", "direct_multiphonon_cross_section_at_300_K_cm²": {"HSE06": 1.1e-17, "DD-r²SCAN": 3.3e-18, "HISS": 6.1e-18, "r²SCAN": 6.1e-17}, "its_range_among_the_hybrids_in_decades": 0.5, "in_HSE06": {"coupling_eV_per_u½Å": 0.0012, "coupling_taken_at": "N_O(+2)", "Sommerfeld_factor_at_300_K": 8.0, "coefficient_at_300_K_cm³_per_s": 1.3e-10, "cross_section_cm²": {"150 K": 1.1e-17, "450 K": 1.3e-17}, "its_activation_energy_near_300_K_eV": 0.01}}, "hole_capture": {"reaction": "N_O(+2) + h⁺ → N_O(+3)", "centre": "repulsive", "energy_released_eV": {"HSE06": 1.3, "DD-r²SCAN": 1.46, "HISS": 1.86, "r²SCAN": 0.56}, "barrier_rests_on_an_extended_curve_in": "r²SCAN", "barrier_on_the_curves_eV": {"HSE06": 0.02, "DD-r²SCAN": 0.0, "HISS": 0.0}, "Marcus's_barrier_eV": {"HSE06": 0.01, "DD-r²SCAN": 0.0, "HISS": 0.0, "r²SCAN": 0.11}, "absorbed_light_that_frees_the_carrier_eV": {"HSE06": 2.95, "DD-r²SCAN": 3.11, "HISS": 3.66, "r²SCAN": 1.99}, "direct_multiphonon_cross_section_at_300_K_cm²": {"HSE06": 3.2e-17, "DD-r²SCAN": 4.3e-17, "HISS": 4.2e-17, "r²SCAN": 4.4e-19}, "its_range_among_the_hybrids_in_decades": 0.1, "in_HSE06": {"coupling_eV_per_u½Å": 0.0053, "coupling_taken_at": "N_O(+3)", "Sommerfeld_factor_at_300_K": 0.024, "coefficient_at_300_K_cm³_per_s": 3.1e-10, "cross_section_cm²": {"150 K": 1.2e-17, "450 K": 4.7e-17}, "its_activation_energy_near_300_K_eV": 0.03}}, "agreement_between_methods": {"the_level_lies": {"in the gap's lower half": "HSE06, DD-r²SCAN, HISS and r²SCAN"}, "the_lower_barrier_on_the_curves_is": {"the hole's": "HSE06, DD-r²SCAN and HISS", "neither, within 0.05 eV or both too high": "r²SCAN"}, "the_electron's_capture_is": {"inverted": "HSE06, DD-r²SCAN, HISS and r²SCAN"}, "the_hole's_capture_is": {"not inverted": "HSE06, DD-r²SCAN, HISS and r²SCAN"}, "range_of_λ_among_the_hybrids_as_percent_of_its_mean": 15}, "atoms_in_HSE06": {"orbital_that_takes_the_carrier": "By Löwdin's projections at x = 0.43 and one k-point, which can make like atoms differ, it has 46% on N1 (mostly p), 13% on O1 (mostly p), 10% on Ti1 (mostly d) and 6% on Ti2 (mostly d), and 1% on the half of the atoms that is furthest from the defect.", "bonds_and_near_distances_that_change_most_Å_from_+3_to_+2": ["Ti4–O1 3.608 → 2.782", "Ti2–N1 2.655 → 2.084", "Ti3–N1 2.198 → 2.684", "Ti1–N1 2.360 → 1.971", "Ti3–O3 2.070 → 1.953", "Ti2–O1 2.070 → 1.959"], "columns": "atom | place at x = 0, in Å from the defect's middle | move to x = 1, in Å | moments at x = 0 and 1, in μB | Bader charges likewise", "nearest_atoms": ["N1 | 0.00 -0.91 -0.93 | -0.01 0.45 0.55 | 1.20 0.63 | -0.01 -0.45", "O1 | 0.00 -0.08 0.01 | 0.00 0.58 0.57 | 0.45 0.27 | -0.72 -0.75", "Ti1 | -0.01 1.40 -1.43 | 0.00 -0.14 0.08 | 0.05 0.00 | 2.36 2.36", "Ti2 | 0.01 -1.29 1.69 | 0.00 0.09 -0.13 | 0.03 0.02 | 2.37 2.38", "Ti3 | -0.01 -3.09 -1.20 | 0.00 0.05 0.10 | 0.05 0.01 | 2.41 2.41", "Ti4 | 0.00 3.23 1.45 | 0.00 -0.07 -0.07 | 0.00 0.00 | 2.39 2.40", "O2 | 0.00 2.95 -0.52 | 0.00 0.01 -0.03 | 0.01 0.00 | -1.23 -1.24", "O3 | 0.00 -2.88 0.86 | 0.00 -0.03 -0.01 | 0.04 0.00 | -1.21 -1.23"]}, "curves_in_HSE06": {"columns": "x | Q in u½Å | the cell's energy in eV above its own minimum, of N_O(+3) | of N_O(+2). Brackets mark a point that the curve leaves out, as one charge's electrons are changing their state there or before it, and a dash one that wasn't obtained.", "points": ["-1.00 | -4.94 | 2.624 | (5.047)", "-0.77 | -3.77 | 1.424 | 3.758", "-0.53 | -2.61 | 0.631 | 2.795", "-0.29 | -1.42 | 0.171 | 2.074", "0.00 | 0.00 | 0.000 | 1.403", "0.14 | 0.70 | 0.035 | 1.108", "0.29 | 1.41 | 0.134 | 0.831", "0.43 | 2.11 | 0.287 | 0.575", "0.57 | 2.82 | 0.487 | 0.349", "0.71 | 3.52 | 0.727 | 0.167", "0.86 | 4.22 | 0.998 | 0.045", "1.00 | 4.93 | 1.282 | 0.000", "1.26 | 6.19 | (1.681) | 0.173", "1.47 | 7.25 | – | 0.623", "1.69 | 8.33 | – | 1.408", "1.92 | 9.47 | – | 2.595"]}, "host_crystal": {"primitive_cell_Å": ["-3.7775 0.0000 0.0000", "0.0000 -3.7775 0.0000", "1.8888 1.8888 4.7904"], "supercell_matrix": [[2, -1, 2], [1, -2, -2], [4, 1, 1]], "nearest_image_Å": 12.8, "means_over_directions_in_r²SCAN": {"optical_permittivity": 6.02, "static_permittivity": 47.8, "mean_longitudinal_optical_phonon_meV": 100}, "masses_of_one_band_and_valley_in_HSE06": {"electron": {"density_of_states": 0.86, "harmonic_mean": 0.61}, "hole": {"density_of_states": 1.5, "harmonic_mean": 1.4}}}, "notes_on_the_results": {"notes_with_values_in_HSE06_unless_they_name_another_method": ["This N_O(+3) lies 0.57 eV above the lowest that was found at that charge, and so is metastable. The level between the two charges' lowest states is at 1.87 eV from the valence band's edge.", "N_O(+3) is never the lowest charge (a negative U), by at least 0.45 eV: +5 and -1 are equal at 2.15 eV from the valence band's edge.", "At its own structure N_O(+3) has a lower electronic state than the one whose values are given: by 0.03 eV in r²SCAN (net spin 0 μB).", "At the other charge's structure N_O(+3) has a lower electronic state than the one whose values are given: by 0.42 eV in HISS (net spin 0 μB).", "N_O(+2) is never the lowest charge (a negative U), by at least 0.17 eV: +5 and -1 are equal at 2.15 eV from the valence band's edge.", "In HSE06, DD-r²SCAN, HISS and r²SCAN an atom moves by over 0.6 Å, so one straight vibration describes the change only roughly."]}, "run_times": ["HSE06 relaxation and search for lower electronic states in our DFT code, 4 runs (162 atoms): 30 to 75 s each on one H100.", "HSE06 in our DFT code: both charges' relaxations, the points of both curves, and the searches for lower electronic states (162 atoms): 313 s on one H100.", "HSE06 relaxation of the perfect supercell, and band edges in the primitive cell, in our DFT code (162 atoms): 15 s on one H100.", "HSE06 electron–phonon couplings with the band edges in our DFT code (162 atoms): 211 s on one H100.", "DD-r²SCAN in our DFT code: both charges' relaxations, the points of both curves, and the searches for lower electronic states (162 atoms): 407 s on one H100.", "DD-r²SCAN relaxation of the perfect supercell, and band edges in the primitive cell, in our DFT code (162 atoms): 18 s on one H100.", "HISS in our DFT code: both charges' relaxations, the points of both curves, and the searches for lower electronic states (162 atoms): 454 s on one H100.", "HISS relaxation of the perfect supercell, and band edges in the primitive cell, in our DFT code (162 atoms): 43 s on one H100.", "r²SCAN in our DFT code: both charges' relaxations, the points of both curves, and the searches for lower electronic states (162 atoms): 1,815 s on 32 vCPUs (Intel Xeon 6975P-C).", "r²SCAN relaxation of the perfect supercell, and band edges in the primitive cell, in our DFT code (162 atoms): 27 s on 32 vCPUs (AMD EPYC 9755)."]}